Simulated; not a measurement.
{"formula": "Mg5(BO3)3F", "space_group": "Pnma", "property": "lattice thermal conductivity", "of": {"temperature_K": 600}, "method": {"name": "the phonons' Boltzmann equation with three-phonon, four-phonon and isotope scattering, and wave-like tunnelling between branches, on forces from r²SCAN", "program": "The DFT code, phono3py 4.13 and FourPhonon 1.3, with our own scripts for the force constants", "known_error": "Our test against measurement left out runs that failed such a check."}, "notes": ["The crystal is taken as perfectly ordered, and any mixing of its elements on one kind of site, as in a solid solution, would usually lower the conductivity, and greatly if their masses differ widely.", "An element's sites are numbered in the order in which the structure lists them.", "Wavevectors q are in the reciprocal axes of the conventional cell.", "The remaining notes are on the crystal's structure and ground state.", "The gap in r²SCAN is typically 20 to 30% too narrow, by our tests."], "caution": "Some of these results are doubtful; see the notes after them.", "structure": {"cell": {"a": 10.046, "b": 14.822, "c": 4.528}, "sites": [["Mg", "4c", 0.0808, 0.25, 0.0027], ["Mg", "8d", 0.1312, 0.0571, 0.4996], ["Mg", "8d", 0.1515, 0.6487, 0.4891], ["B", "4c", 0.2223, 0.25, 0.4538], ["B", "8d", 0.0743, 0.576, 0.0354], ["O", "4c", 0.2537, 0.25, 0.7486], ["O", "8d", 0.0079, 0.1352, 0.8112], ["O", "8d", 0.0542, 0.5546, 0.7431], ["O", "8d", 0.1845, 0.5455, 0.194], ["O", "8d", 0.2007, 0.171, 0.2975], ["F", "4c", 0.4427, 0.25, 0.1849]], "relaxed_in": "r²SCAN", "starting_structure": "a calculated one from the Materials Project"}, "values": {"conductivity_W_per_m_K": null}, "ground_state": {"method": "r²SCAN", "program": "dft", "energy_above_hull_meV_per_atom": 0, "magnetic_order": "none"}, "notes_on_the_results": {"notes": ["The conductivity isn't settled, since the mesh of phonons is too coarse for it.", "The solution itself came to 4.18 W/(m K), as a mean over directions. That and the figures below may be far off, and count as no values. The force constants were fitted to the forces in 36 randomly displaced supercells, with Born charges found by perturbation theory with r²SCAN.", "By direction, the solution came to 3.73 W/(m K) along a, 4.20 along b and 4.61 along c.", "The heat capacity is 3.79 MJ/(m³ K). In displacements as large as classical thermal motion's, the cubic forces are 19% of the harmonic ones. The strongest bonds set that figure, which says little of a loosely held atom. Over all the modes, most of which carry little heat, the phonons' widths are on average 2.7% of their frequencies. Four-phonon collisions make 8% of the scattering of those that carry the heat.", "Half of the heat is carried by phonons below 111 cm⁻¹, and nine tenths below 224, in a spectrum that reaches 1417 and whose widest gap runs from 944 to 1175. Half is carried by free paths of over 12 nm, in modes that hold 0.84% of the heat capacity. Half is carried by phonons that are faster than 4.6 km/s, and half by those that live longer than 2.4 ps. These medians follow whichever modes still carry the heat, so more scattering can raise them.", "By frequency, 41% of the heat is carried below 100 cm⁻¹, and from there, in steps of 50 cm⁻¹, the shares are 33, 14, 4, 2 and 2%, with 4% above 350. By branch, counted from the lowest at each wavevector, the first 6 carry 16, 19, 13, 7, 9 and 7%, and the other 210 together 29%.", "These are the 8 modes with the largest shares of the heat on this mesh of 45 wavevectors, each with its number of equivalent wavevectors, its frequency, speed and lifetime, and their joint share: branch 3 at q = (0, 1/3, 0), ×2, 65 cm⁻¹, 8.4 km/s, 6.6 ps, 4.5%; branch 2 at q = (1/3, 1/3, 1/5), ×8, 106 cm⁻¹, 4.6 km/s, 3.4 ps, 4.2%; branch 3 at q = (1/3, 0, 0), ×2, 90 cm⁻¹, 7.8 km/s, 3.7 ps, 3.8%; branch 5 at q = (1/3, 1/3, 0), ×4, 111 cm⁻¹, 6.9 km/s, 2.7 ps, 3.5%; branch 2 at q = (1/3, 0, 1/5), ×4, 96 cm⁻¹, 5.0 km/s, 4.1 ps, 3.3%; branch 6 at q = (0, 0, 1/5), ×2, 138 cm⁻¹, 7.5 km/s, 2.4 ps, 3.2%; branch 1 at q = (1/3, 1/3, 0), ×4, 63 cm⁻¹, 4.7 km/s, 5.1 ps, 3.1%; branch 5 at q = (0, 1/3, 1/5), ×4, 148 cm⁻¹, 6.8 km/s, 1.8 ps, 3.0%. The modes nearest Γ also stand for the longer waves that the mesh misses, so their shares, and those of the lowest frequencies, depend on the mesh.", "It would be 7% higher without four-phonon scattering, 4% higher with one isotope of each element, and the same by relaxation times. Tunnelling between modes gives 26% of it, or 1.1 W/(m K), which is left out of the shares of the heat above. Our own correction for the longest sound waves, which phono3py's mesh samples poorly, gives 13% of the conductivity. In grains of 100 nm, whose walls scatter every phonon, it is 3.74 W/(m K), or 89% as much. That includes 1.1 W/(m K) of tunnelling, which was calculated again with the walls' scattering added to the modes' widths. Of the heat in those grains, tunnelling aside, half is carried below 114 cm⁻¹ and nine tenths below 242, and the lowest three branches carry 44%. With tunnelling, the conductivity within such a grain is 3.29 W/(m K) along a, 3.71 along b and 4.21 along c. Tunnelling isn't calculated again for the mean values without four-phonon scattering and with one isotope of each element, but is held at 1.1 W/(m K).", "By the fitted force constants, the lowest optical mode at Γ is 109 cm⁻¹, moving the atoms mostly along c, with 44% of its kinetic energy on O (15% on O5 and 10% on O2), 36% on Mg (19% on Mg3 and 13% on Mg1), 10% on F and 10% on B; and the lowest mode of the waves that double the cell, at q = (0, 1/2, 0), is 58 cm⁻¹, moving the atoms mostly along a, with 45% of its kinetic energy on O (10% on O5 and 10% on O4) and 39% on Mg (16% on Mg3 and 16% on Mg2). A mode can be low because its atoms are heavy, so these shares needn't show which atom is held most loosely.", "A separate calculation of its harmonic spectrum, by frozen waves, found no imaginary mode at its own wavevectors."]}, "run_times": {"this_property": ["Drawing of randomly displaced supercells: 8 s on 4 vCPUs (AMD EPYC).", "r²SCAN single point, 40 runs: from 11 s (288 atoms, 1 k-point) to 55 s (360 atoms, 2 k-points) on 16 vCPUs, summing to 20 min.", "r²SCAN DFPT permittivity and Born charges with their ground state (72 atoms, 16 k-points, further k-points of its own for the field's response): 69 s on 16 vCPUs (AMD EPYC).", "phono3py and FourPhonon, phonon Boltzmann transport with three-phonon scattering and randomly sampled four-phonon processes, after a fit of force constants to given forces (72 atoms, 45 three-phonon q-points): 18 min on 16 vCPUs (AMD EPYC).", "Together these used 10 vCPU-hours."]}}